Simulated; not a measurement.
{"formula": "LuRh4B4", "space_group": "P4_2/nmc", "property": "plasma frequency and Fermi velocity", "method": {"name": "r²SCAN", "program": "The DFT code and BoltzTraP2 26.3.1", "known_error": "In our tests on 28 metals, its plasma frequencies missed the measured ones by 13% in the median and were mostly too high, most of all in the magnets Fe and FeSn, at 1.7 and 2.6 times the measured."}, "notes": ["BoltzTraP2 interpolated the bands from 1638 irreducible k-points. The sums over the Fermi surface are at 300 K, without spin–orbit coupling. The plasma frequency is Drude's, unscreened. All electrons are taken to have one mean free path λ, which isn't calculated. Correlations that make electrons heavier are left out."], "values": {"plasma_frequency_eV": 3.79, "rms_fermi_velocity_1e5_m_per_s": 3.74, "resistivity_times_mean_free_path_1e-16_ohm_m2": 13.9, "lowest_plasma_frequency_eV": 3.47, "highest_plasma_frequency_eV": 3.94, "resistivity_times_mean_free_path_along_best_axis_1e-16_ohm_m2": 13.3, "resistivity_times_mean_free_path_along_worst_axis_1e-16_ohm_m2": 15.1}, "structure": {"origin_choice": 2, "cell": {"a": 5.289, "c": 7.372}, "sites": [["Lu", "2a", 0.75, 0.25, 0.75], ["Rh", "8g", 0.25, 0.5014, 0.6031], ["B", "8g", 0.25, 0.0799, 0.898]], "relaxed_in": "r²SCAN", "starting_structure": "a calculated one from the Materials Project"}, "ground_state": {"method": "r²SCAN", "program": "dft", "energy_above_hull_meV_per_atom": 21, "magnetic_order": "none"}, "notes_on_the_results": {"notes": ["The plasma frequency is 3.94 eV in the ab plane and 3.47 along c, with a root mean square of 3.79. On their own k-mesh, these sums have 0.45 states per eV and atom at the Fermi level.", "The resistivity times λ is 13.3 × 10⁻¹⁶ Ω m² in the ab plane and 15.1 along c, with a harmonic mean of 13.9."]}, "run_times": {"this_property": ["r²SCAN single point with band energies, 10 runs (18 atoms, 216 k-points): from 10 s (bands at 105 k-points) to 47 s (bands at 819 k-points) on 16 vCPUs (AMD EPYC), summing to 4.5 min.", "BoltzTraP2, band interpolation and Boltzmann transport, 5 runs (18 atoms, 6 bands): from 3 s (50 irreducible k-points) to 24 s (1,638 irreducible k-points) on 4 vCPUs (AMD EPYC), summing to 41 s.", "Together these used 75 vCPU-minutes."]}}